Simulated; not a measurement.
{"formula": "Y2AsI2", "space_group": "P-3m1", "property": "relaxed structure and formation energy", "method": {"name": "r²SCAN+rVV10", "program": "our DFT code", "known_error": "On layered crystals in our tests, it missed measured formation enthalpies by 0.08 eV per atom and volumes by 1.9% on average. Its competing phases and elements may have used any of our builds. Put on one zero, their energies agreed within 0.13 meV per atom in nine of ten, but about one magnetic run in fifty ended in another state."}, "notes": ["The values with spin–orbit coupling rest on a further run, with no atom moved. All the others leave it out. In our tests on six compounds, our DFT code and VASP differed by 0.01 eV per atom on average in the coupling's effect on the formation energy.", "The hull is built from a list of measured and predicted phases of these elements, in the same method. Most of those were relaxed by a learned potential and then loosely by DFT, which in a few left the potential's cell as it was.", "In our tests the cohesive energies of 22 transition metals missed by 0.4 eV per atom on average, and a compound carries its elements' errors in proportion.", "The states at the Fermi level are averaged over about 0.1 eV.", "Our list of phases has no other structure of this formula, so none was compared."], "structure": {"cell": {"a": 4.154, "c": 10.569}, "sites": [["Y", "2d", "1/3", "2/3", 0.1452], ["As", "1a", 0, 0, 0], ["I", "2d", "1/3", "2/3", 0.6644]], "relaxed_in": "r²SCAN+rVV10", "before_relaxation": {"source": "a calculated one, made by putting other elements into a structure from the Materials Project or the Crystallography Open Database and relaxing it with the learned potential PET-OMat", "space_group": "P-3m1", "cell": {"a": 4.181, "c": 11.309}, "sites": [["Y", "2d", "1/3", "2/3", 0.1357], ["As", "1a", 0, 0, 0], ["I", "2d", "1/3", "2/3", 0.6855]]}}, "values": {"formation_energy_eV_per_atom": -1.726, "energy_above_hull_meV_per_atom": 0, "cohesive_energy_eV_per_atom": 4.66, "band_gap_eV": 0.0, "states_at_fermi_level_per_eV_per_atom": 0.29, "unenhanced_sommerfeld_coefficient_mJ_per_K2_per_mol_of_atoms": 0.68, "density_g_per_cm3": 5.33, "volume_Å3_per_atom": 31.58, "magnetic_order": "none", "formation_energy_with_spin_orbit_eV_per_atom": -1.715, "band_gap_with_spin_orbit_eV": 0.0, "states_at_fermi_level_with_spin_orbit_per_eV_per_atom": 0.29, "dimensions_of_bonding": 2, "is_polar": false, "nearest_neighbours_Å": {"Y–As": 2.85, "Y–I": 3.13}, "neighbours": {"Y": "3 As at 2.85 Å and 3 I at 3.13 Å [YAs₃I₃ octahedron, angles 83 to 94°]", "As": "6 Y at 2.85 Å", "I": "3 Y at 3.13 Å"}, "shortest_distances_of_other_pairs_Å": {"Y–Y": 3.89}, "lowest_mixture_of_other_formulas": [{"formula": "Y7AsI12", "space_group": "R-3", "share_of_atoms": 0.667, "formation_energy_eV_per_atom": -1.534, "structure_is_from": "Alexandria"}, {"formula": "YAs", "space_group": "Fm-3m", "share_of_atoms": 0.333, "formation_energy_eV_per_atom": -1.831, "structure_is_from": "the Materials Project"}], "energy_above_that_mixture_meV_per_atom": -93}, "notes_on_the_results": {"notes": ["DFT reaches this structure both by itself and after a learned potential has taken the relaxation's first steps. No distortion of lower symmetry was looked for, except any that an order of spins or orbitals brings, so the crystal may be unstable against one.", "Through its 3 As and 3 I, Y shares edges with 9 Y, and corners with 3 Y (Y–As–Y 180°).", "The strongest bonds, judged by their lengths, form layers, and the shortest contact between those is I–I at 4.22 Å.", "The formation energy is relative to hcp Y (ferromagnetic in r²SCAN+rVV10, unlike the real metal; the moments lower that metal by about 40 meV per Y atom), grey As and solid I₂.", "No lower state came from starting with parallel spins."]}, "run_times": {"relaxation_and_ground_state": ["Our DFT code, r²SCAN+rVV10 single point, 5 runs (5 atoms): from 7 s (243 k-points, light settings) to 20 s (243 k-points, spin-polarised, light settings) on 4 vCPUs (Intel Xeon), summing to 59 s.", "Our DFT code, r²SCAN+rVV10 relaxation, 3 runs (5 atoms): from 13 s (144 k-points, 5 steps) to 22 s (243 k-points, 7 steps) on 4 vCPUs (Intel Xeon), summing to 49 s.", "Our DFT code, r²SCAN+rVV10 relaxation (5 atoms, 576 k-points, 5 steps): 11 s on 16 vCPUs (Intel Xeon).", "Our DFT code, r²SCAN+rVV10 single point with band energies (5 atoms, 400 k-points, bands at 192 k-points): 6 s on 16 vCPUs (Intel Xeon).", "Our DFT code, r²SCAN+rVV10 single point with density of states (5 atoms, 144 k-points, 1,152-point k-mesh for the density of states): 12 s on 4 vCPUs (Intel Xeon).", "Our DFT code, r²SCAN+rVV10+SOC single point with density of states (5 atoms, 144 k-points, 1,152-point k-mesh for the density of states): 19 s on 16 vCPUs (Intel Xeon).", "Together these used 18 vCPU-minutes."]}}